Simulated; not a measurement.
{"material": "amorphous Zr₆₄Ti₁₇Al₁₂W₇", "family": "amorphous metals", "design": {"base": "Zr", "second": "Ti", "second_percent": 17, "third": "Al", "third_percent": 12, "fourth": "W", "fourth_percent": 7}, "nominal_atomic_percent": {"Al": 12.0, "Ti": 17.0, "W": 7.0, "Zr": 64.0}, "method": "The learned potential PET-MAD-S 1.6 cooled 6 melts of about 100 atoms (starting temperature 2200 to 2500 K) at 24 to 80 K/ps, with its pressure corrected to DFT's, to 45% of their starting temperature, and then to 300 K in a few ps. r²SCAN then relaxed each glass's atoms and volume at 0 K. So fast a quench leaves more disorder than a real glass has, and the composition may really crystallise or unmix. VASP then calculated the cells in r²SCAN at one k-point, without spin. A cell counts as relaxed if no force is over 0.15 eV/Å. For the moduli, our DFT code relaxed the atoms of each cell further, to a tolerance of 0.01 eV/Å, in r²SCAN at one k-point, at VASP's volume and with spin treated as in VASP. In the cells that gave moduli, atoms moved by up to 0.64 Å, so some of the moduli are of a slightly different structure from the other values'. Our DFT code then relaxed the atoms again under each of six strains, at ±1%. A cell gives no moduli if an atom then moves by over 0.15 Å. The cells that stay elastic may be stiffer than the others. A standard error from two or three cells can be far too small. One k-point is coarse for a metal, so a finer mesh could move the moduli either way. The moduli are Voigt's averages, an upper bound. Neighbours are counted within the mean of their solid-angle shells, and their means are over the atoms. The mean bond length averages each kind of bond's median. The formation energy is from the elements' crystals and molecules, whose runs had their own cutoff and k-meshes, with no correction.", "check_against_measurements": {"summary": "Against measurements on amorphous metals, this method's mean error, and its root-mean-square error in a change, were: density 3% high and 9% (31 cases); Young's modulus 9% low and 17% (58 cases, and 2 with no value). Over amorphous materials of all sorts, they were 1% high and 2% for 50 bond lengths, and 1% high and 13% for 53 coordination numbers. No formation energy or thermal conductivity was compared. Magnetisations were compared almost only for alloys rich in Fe, Co and Ni. The spins start parallel, so a dilute alloy can keep a moment here and really be no ferromagnet, as Co₄₅Y₅₅ did, with 0.12 T. Moduli for which DFT relaxed the atoms under strain, as here, weren't compared with measurements. In those that were, a learned potential proposed how the atoms shift, which relaxes them less fully, and so gives stiffer values. So this record's method is probably further below measured moduli, on average, than that comparison shows.", "properties": {"density": {"bar": "missed, with an error in a change of 9%, against a bar of 5.5% and 80% for predicting no change", "least_change_taken_as_resolved": "10%"}, "Young's modulus": {"bar": "unchecked", "least_change_taken_as_resolved": "22%"}}}, "density_g_per_cm3": {"mean": 6.58, "standard_error": 0.005, "cells": 6}, "youngs_modulus_gpa": {"mean": 69.273, "standard_error": 1.998, "cells": 3}, "mean_coordination": {"mean": 12.283, "standard_error": 0.054, "cells": 6}, "mean_bond_length_angstrom": {"mean": 3.097, "standard_error": 0.003, "cells": 6}, "formation_energy_ev_per_atom": {"mean": 0.024, "standard_error": 0.004, "cells": 6}, "reuss_lower_bound_on_youngs_modulus_gpa": 66.208, "neighbours": {"Al": {"Al": {"number": 0.778, "median_distance_angstrom": 2.862}, "Ti": {"number": 1.792, "median_distance_angstrom": 2.86}, "W": {"number": 0.583, "median_distance_angstrom": 2.805}, "Zr": {"number": 8.097, "median_distance_angstrom": 3.015}}, "Ti": {"Al": {"number": 1.265, "median_distance_angstrom": 2.86}, "Ti": {"number": 1.863, "median_distance_angstrom": 2.882}, "W": {"number": 0.892, "median_distance_angstrom": 2.794}, "Zr": {"number": 7.735, "median_distance_angstrom": 3.087}}, "W": {"Al": {"number": 1.0, "median_distance_angstrom": 2.805}, "Ti": {"number": 2.167, "median_distance_angstrom": 2.794}, "W": {"number": 0.429, "median_distance_angstrom": 2.628}, "Zr": {"number": 7.976, "median_distance_angstrom": 2.993}}, "Zr": {"Al": {"number": 1.518, "median_distance_angstrom": 3.015}, "Ti": {"number": 2.055, "median_distance_angstrom": 3.087}, "W": {"number": 0.872, "median_distance_angstrom": 2.993}, "Zr": {"number": 8.25, "median_distance_angstrom": 3.219}}}, "notes_on_the_results": {"remarks": ["2 of the 6 melts showed Bragg peaks at first, and ended amorphous only when cooled again, faster.", "Cell 1 gave no elastic constants. An atom moved by over 0.15 Å under a strain of 1%, which doesn't count as elastic.", "Cell 4 gave no elastic constants. An atom moved by over 0.15 Å under a strain of 1%, which doesn't count as elastic.", "Cell 5 gave no elastic constants. An atom moved by over 0.15 Å under a strain of 1%, which doesn't count as elastic."]}, "run_times": ["tight r²SCAN relaxation in our DFT code, 6 runs (100 atoms): 32 to 212 s each on 16 vCPUs (AMD EPYC, Intel Xeon).", "r²SCAN relaxations in our DFT code at a strain of each sign, 22 runs (100 atoms): 62 to 205 s each on 16 vCPUs (AMD EPYC, Intel Xeon)."]}